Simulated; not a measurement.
{"formula": "TlCo2CrCl8", "space_group": "R-3", "property": "relaxed structure and formation energy", "method": {"name": "r²SCAN+U+rVV10 (U = 2.3 eV on Co and 1 eV on Cr)", "program": "our DFT code", "known_error": "On oxides and halides with a U in our tests, it missed measured formation enthalpies by 0.03 eV per atom and volumes by 2% on average. Its competing phases and elements may have used any of our builds. Put on one zero, their energies agreed within 0.13 meV per atom in nine of ten, but about one magnetic run in fifty ended in another state."}, "notes": ["A learned potential took the relaxation's first steps, and DFT finished it. No distortion of lower symmetry was looked for, except any that an order of spins or orbitals brings, so the crystal may be unstable against one.", "The values with spin–orbit coupling rest on a further run, with no atom moved and the spins started along c. All the others leave it out. In our tests on six compounds, our DFT code and VASP differed by 0.01 eV per atom on average in the coupling's effect on the formation energy.", "The hull is built from a list of measured and predicted phases of these elements, in the same method. Most of those were relaxed by a learned potential and then loosely by DFT, which in a few left the potential's cell as it was.", "The energies of the metals with a U, and of O₂, F₂ and Cl₂, each have a shift that is fitted to measured formation enthalpies.", "A label such as Cl1 counts that element's sites, in the structure's order.", "The formation energy is relative to hcp Tl, Co's fitted energy, Cr's fitted energy and Cl₂'s fitted energy.", "Our list of phases has no other structure of this formula, so none was compared.", "In our tests on five chlorides and bromides, the gap in r²SCAN with a U was up to 1.5 eV too narrow.", "r²SCAN+U+rVV10 can choose the wrong magnetic order, or give one to a crystal that really has none."], "caution": "Some of these results are doubtful; see the notes after them.", "structure": {"cell": {"a": 6.083, "c": 26.292}, "sites": [["Tl", "3a", 0, 0, 0], ["Co", "6c", 0, 0, 0.2431], ["Cr", "3b", 0, 0, 0.5], ["Cl", "6c", 0, 0, 0.327], ["Cl", "18f", 0.0264, 0.3273, 0.552]], "relaxed_in": "r²SCAN+U+rVV10 (U = 2.3 eV on Co and 1 eV on Cr)", "before_relaxation": {"source": "a calculated one from the Alexandria database", "space_group": "R-3", "cell": {"a": 6.143, "c": 28.612}, "sites": [["Tl", "3a", 0, 0, 0], ["Co", "6c", 0, 0, 0.2384], ["Cr", "3b", 0, 0, 0.5], ["Cl", "6c", 0, 0, 0.3151], ["Cl", "18f", 0.0099, 0.3176, 0.5487]]}}, "values": {"formation_energy_eV_per_atom": -1.135, "energy_above_hull_meV_per_atom": 79, "band_gap_eV": 1.98, "gap_is_direct": false, "least_direct_gap_eV": 2.04, "density_g_per_cm3": 3.89, "volume_Å3_per_atom": 23.41, "magnetic_order": "ferrimagnetic", "kind_of_order_is_decided_in_this_method": false, "net_moment_μB_per_formula_unit": 3.0, "formation_energy_with_spin_orbit_eV_per_atom": -1.119, "band_gap_with_spin_orbit_eV": 1.98, "dimensions_of_bonding": 3, "is_polar": false, "nearest_neighbours_Å": {"Co–Cl": 2.21, "Cr–Cl": 2.35, "Tl–Cl": 3.52}, "neighbours": {"Tl": "12 Cl (6 at 3.52 and 6 at 3.60 Å) [TlCl₁₂ cuboctahedron]", "Co": "4 Cl (1 at 2.21 and 3 at 2.30 Å) [CoCl₄ tetrahedron, angles 106 to 113°]", "Cr": "6 Cl at 2.35 Å [CrCl₆ octahedron]", "Cl1": "1 Co at 2.21 Å and 3 Tl at 3.52 Å", "Cl2": "1 Co at 2.30 Å, 1 Cr at 2.35 Å (Co–Cl–Cr 121°) and 1 Tl at 3.60 Å"}, "lowest_mixture_of_other_formulas": [{"formula": "CoCl2", "space_group": "R-3m", "share_of_atoms": 0.5, "formation_energy_eV_per_atom": -1.06, "structure_is_from": "the Materials Project"}, {"formula": "Tl3Cr2Cl9", "space_group": "P6_3/mmc", "share_of_atoms": 0.389, "formation_energy_eV_per_atom": -1.353, "structure_is_from": "Alexandria"}, {"formula": "CrCl3", "space_group": "R-3", "share_of_atoms": 0.111, "formation_energy_eV_per_atom": -1.428, "structure_is_from": "the Materials Project"}], "energy_above_that_mixture_meV_per_atom": 79}, "notes_on_the_results": {"notes": ["Through its 12 Cl, Tl shares edges with 6 Tl and 6 Co, and corners with 6 Cr. Through its 4 Cl, Co shares edges with 3 Tl, and corners with 3 Cr. Through its 6 Cl, Cr shares corners with 6 Tl and 6 Co.", "The magnetic order is undecided, since the lowest states are too close to rank with confidence.", "The gap depends on the order: in r²SCAN+U+rVV10 and on the same k-points, another state, with opposed spins and no net moment, has a gap that is 0.09 eV wider.", "Occupations of the d shells' natural orbitals, out of 1 for each spin, with U = 2.3 eV on Co and 1 eV on Cr: Co, majority 1.00 × 2, 0.99 × 3 and minority 0.99 × 2, 0.14, 0.10 × 2; Cr, majority 0.98 × 3, 0.37 × 2 and minority 0.26 × 2, 0.09, 0.08 × 2.", "The electrons with a U may settle in several states, and this is the lowest that a search found in this cell.", "The band gap is indirect, from a point near k = (0.57, −0.29, 1.25) to the zone-boundary point k = (0.5, 0, 0.5). Both edges of the gap belong to the minority spin. The least direct gap within one spin lies at the zone-boundary point k = (0.5, 0, 0.5). Here k is in the reciprocal axes of the conventional cell."]}, "run_times": {"relaxation_and_ground_state": ["The learned potential PET-OMat, first guess at the structure, which DFT may not use (12 atoms): 12 s on 4 vCPUs (AMD EPYC).", "Our DFT code, r²SCAN+U+rVV10 single point, 8 runs (12 atoms, spin-polarised): from 9 s (25 k-points, light settings) to 18 s (32 k-points, light settings) on 4 vCPUs (Intel Xeon), summing to 1.8 min.", "Our DFT code, r²SCAN+U+rVV10 single point, 13 runs (spin-polarised, light settings): from 5 s (24 atoms, 16 k-points) to 27 s (24 atoms, 54 k-points) on 16 vCPUs, summing to 2.6 min.", "Our DFT code, r²SCAN+U+rVV10 search for the lowest filling of the orbitals, 2 runs (12 atoms, 16 k-points, spin-polarised, light settings): 33 to 85 s each on 4 vCPUs (Intel Xeon).", "Our DFT code, r²SCAN+U+rVV10 relaxation, 5 runs (spin-polarised): from 9 s (12 atoms, 196 k-points, 2 steps) to 27 s (12 atoms, 196 k-points, 5 steps) on 16 vCPUs, summing to 77 s.", "Our DFT code, r²SCAN+U+rVV10 single point (12 atoms, 32 k-points, light settings): 1.9 min on 4 vCPUs (Intel Xeon).", "Our DFT code, r²SCAN+U+rVV10 single point with band energies, 3 runs (12 atoms, spin-polarised): from 20 s (196 k-points, bands at 53 k-points) to 29 s (25 k-points, bands at 16 k-points) on 16 vCPUs (Intel Xeon), summing to 71 s.", "Our DFT code, r²SCAN+U+rVV10+SOC single point with band energies (12 atoms, 25 k-points, bands at 16 k-points): 21 s on 16 vCPUs (Intel Xeon).", "Together these used 1.8 vCPU-hours."]}}